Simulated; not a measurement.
{"formula": "TaNbCrMn", "space_group": "P4mm", "property": "orbital make-up of the electronic states", "method": {"name": "r²SCAN, with Löwdin's projections of the states", "program": "our DFT code", "known_error": "In our tests on 61 crystals, our DFT code and VASP agreed within 0.05 eV on a centre and 1 point on a share nine times in ten, but another choice of orbitals often changes a share by 10 to 60% of itself, and typically moves a centre by 0.1 eV, or by 0.3 for an early metal's d and 0.7 for a metal's p."}, "notes": ["Our DFT code projects the states on free atoms' orbitals, made orthogonal by Löwdin's method, and our own script averages over energy, so counts and shares are approximate.", "A shell's centre is the mean energy of the middle 80% of its filled states, over all its element's atoms, and its marks are the means around their 10% and 90% points. Its count includes its share of the bonds, so a formally empty shell has one too.", "Energies are from the Fermi level, and states are counted down to −12 eV, or −17 for Ta 5d, Nb 4d and Cr 3d. A shell may have gaps between its marks, so its centre is a mean and needn't be a level. Weight in a distant band can pull a mark far out, and the centre too.", "Densities of states are of both spins, and are converged to about 5%, except beside narrow peaks and in dips. Those at the Fermi level are averaged over about 0.1 eV, so beside a steep edge they take in its tail.", "The rest of the states lies in shells that aren't named, such as most elements' outer s, or in no orbital, as between the atoms. Most metals' empty p shells aren't projected on, so their neighbours' counts and shares take in part of that weight.", "These states are calculated without spin–orbit coupling, which would split Ta 5d.", "The remaining notes are on the crystal's structure and ground state.", "r²SCAN puts the magnetic metals Cr, Fe and Co too low in energy beside many of their compounds, so one that has been made can seem unstable, most of all where that element is among its competing phases.", "r²SCAN can give a metal moments that are too large, or that the real one lacks, and can choose the wrong order."], "structure": {"cell": {"a": 3.068, "c": 6.164}, "sites": [["Ta", "1a", 0, 0, 0], ["Nb", "1a", 0, 0, 0.4944], ["Cr", "1b", 0.5, 0.5, 0.747], ["Mn", "1b", 0.5, 0.5, 0.2466]], "relaxed_in": "r²SCAN", "starting_structure": "a calculated one from the Alexandria database"}, "values": {"filled_shells": {"Ta 5d": {"electrons_per_atom": 4.0, "centre_eV": -2.43, "lower_mark_eV": -4.1, "upper_mark_eV": -0.8}, "Nb 4d": {"electrons_per_atom": 4.3, "centre_eV": -2.37, "lower_mark_eV": -4.0, "upper_mark_eV": -0.8}, "Cr 3d": {"electrons_per_atom": 5.2, "centre_eV": -1.6, "lower_mark_eV": -3.4, "upper_mark_eV": -0.4}, "Mn 3d": {"electrons_per_atom": 5.9, "centre_eV": -1.71, "lower_mark_eV": -3.4, "upper_mark_eV": -0.6}}, "states_at_the_fermi_level_per_eV_per_atom": 0.46, "mean_states_per_eV_per_atom_in_ranges_from_the_fermi_level": {"−1.5 to 0 eV": 1.4, "−0.3 to 0 eV": 0.64, "0 to 0.3 eV": 0.38, "0 to 1.5 eV": 0.68}, "shares_at_the_fermi_level_percent": {"Cr 3d": 34, "Mn 3d": 21, "Nb 4d": 14, "Ta 5d": 13, "the rest": 19}, "states_at_the_fermi_level_per_eV_per_atom_of_its_element": {"Ta 5d": 0.24, "Nb 4d": 0.25, "Cr 3d": 0.63, "Mn 3d": 0.39}}, "ground_state": {"method": "r²SCAN", "program": "our DFT code", "energy_above_hull_meV_per_atom": 96, "magnetic_order": "ferromagnetic"}, "notes_on_the_results": {"notes": ["Within 1.5 eV of the Fermi level the density of states, per eV and atom and averaged over about 0.1 eV, is highest (2.09) at −1.10 eV. It stays above half of that from −2.53 to −0.33 eV, which reaches beyond those 1.5 eV. Within 1.5 eV of the Fermi level it is lowest (0.35) at +0.25 eV."]}, "run_times": {"this_property": ["Our DFT code, r²SCAN single point with density of states (4 atoms, 864 k-points, 4,851-point k-mesh for the density of states, spin-polarised): 1.7 min on 4 vCPUs (AMD EPYC)."]}}